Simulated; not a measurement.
{"film": "amorphous silicon oxycarbide with 9% C and no H", "guest": "V", "charge": "0", "method": "Plane-wave PAW DFT in our DFT code, at Γ, in fixed periodic cells with one added atom of the guest. Many starts were proposed by a learned potential, and r²SCAN found every structure here, with a cutoff of 330 eV, coarse grids and a held total spin. Energies are single points at those structures, with a free spin and the program's search for lower electronic states, in r²SCAN, r²SCAN+rVV10 and PBEsol at 570 eV, and in HSE06 and DD-PBE0 at 510 eV. (The cutoffs are smooth, and the program's warnings quote their upper ends, 10% higher.) Another method may prefer another site, spin or path than r²SCAN's. DD-PBE0 is PBE0 with 1/ε∞ of exact exchange, here 0.39. A full shell with a wide gap was tested for a magnetic state only in r²SCAN. There is no spin–orbit coupling, and no thermal or zero-point term. A cell's highest filled and lowest empty Kohn–Sham levels are given where they lie at the guest, shifted for its images, which can put them outside the gap.", "cells": "The film is modelled by 5 periodic cells, with no surface, which were chosen from 12 for a low energy and a wide gap. Each was built from chosen groups, with no dangling bond, by Wooten, Winer and Weaire's bond switching on our own rough springs, at a chosen 2.3 g/cm³, so its chemistry is assumed, and a deposited film has more defects. The learned potential PET-MAD-S 1.6 then relaxed each, with or without a brief anneal, and kept whichever of 50 or more local disturbances lowered it, and r²SCAN+rVV10 relaxed it to zero stress. This record uses 3 of them.", "check_against_measurements": "This film and charge haven't been checked. In the method's main check, which it missed, singly charged ions' barriers in SiO₂ and As₂Se₃ were about a quarter too low. Six looser comparisons were from 56% too low to 31% too high, and four disputed or doubtful measurements were missed by factors of 2 to 9.", "known_errors": "Cells' barriers scatter by a median 21% of their mean. A missed chain leaves a barrier too high, and a missed site too low. Searched twice as hard from another seed, 11 barriers under 2.8 eV moved by a mean of 7% (37% at worst). Higher ones are usually too high: 11 moved by a mean of 12% (39% at worst), mostly downwards. The RPA, at r²SCAN's structures, differed from 113 full shells' barriers by a mean of 4%, and VASP's r²SCAN from 14 barriers by 1%. In cells four times as large, 9 barriers at charge +1 moved by a mean of 1.4%, and 3 other saddles weren't found again. Real films have rarer and deeper traps, and other defects, than a few small cells do.", "film_alone": {"atoms_in_a_cell": {"Si": 42, "C": 10, "O": 64}, "density_g_per_cm3": 2.38, "r²SCAN_permittivity_at_Γ_as_a_median_of_three_cells": {"static": 4.67, "optical": 2.57}, "gap_at_Γ_eV": {"r²SCAN": 5.34, "r²SCAN+rVV10": 5.29, "PBEsol": 4.69, "HSE06": 6.15, "DD-PBE0": 8.11}}, "definitions": "A cell's barrier is the highest top on the lowest chain of hops found that takes the guest from its lowest site to a site at least 10 Å away, and counts from the lowest site. The search, in r²SCAN, pulled the guest from the low sites in many directions, ran elastic bands between some of them, converged the saddles that mattered, and relaxed to both sides of each. The other methods were run only at the first site and r²SCAN's one or two highest tops, so they can miss their own highest. It's that atom's own barrier, with no field and no other defect. The charge is the whole cell's, and the barrier has no correction for its images. The film's strain energy is that of its atoms as they stand, with the guest taken away, over the untouched film. Its lasting change compares the last site with the first, each emptied and relaxed. Two of the film's atoms count as bonded up to 0.33 Å over their covalent radii's sum, unless both are Si, Ge, B or P and they share two or more N, O or C neighbours. A bond is listed as broken or made only if their distance also changes by over 0.5 Å, and a metal's contacts with metals, Si or Ge aren't listed.", "this_charge's_mean_energy_over_the_stablest_at_mid-gap_eV": {"r²SCAN": 0.0, "HSE06": 0.0}, "mean_barrier_eV": {"r²SCAN": 3.06, "r²SCAN+rVV10": 3.01, "PBEsol": 2.76, "HSE06": 3.31, "DD-PBE0": 3.54}, "methods_spread_percent_of_r²SCAN's": 25, "methods_agree_on_the_cells'_order": true, "rates": {"about": "log₁₀ of the rate a second of such a move, from each method's mean barrier, with an assumed prefactor of 10¹³ a second, no field, and the film and the charge unchanged. An error of 0.2 eV is 1.5 powers of ten at 400 °C.", "100 °C": {"r²SCAN": -28.3, "r²SCAN+rVV10": -27.7, "PBEsol": -24.3, "HSE06": -31.7, "DD-PBE0": -34.8, "r²SCAN's_slowest_and_fastest_cells": [-31.7, -25.3]}, "400 °C": {"r²SCAN": -9.9, "r²SCAN+rVV10": -9.5, "PBEsol": -7.7, "HSE06": -11.8, "DD-PBE0": -13.5, "r²SCAN's_slowest_and_fastest_cells": [-11.8, -8.2]}}, "by_cell": {"cell 1": {"search": "12 paths that a learned potential proposed, 868 pulls (78 of them drawing together atoms of the film that had lost a bond) and 31 bands met 245 sites and 75 converged saddles, in 26,391 force calls, of which the last 7,452 gained little or nothing.", "barrier_eV": {"r²SCAN": 3.02, "r²SCAN+rVV10": 2.96, "PBEsol": 2.69, "HSE06": 3.32, "DD-PBE0": 3.76}, "r²SCAN": {"lowest_site": {"film's_bonds_changed": {"broken": {"Si–O": 1}}, "neighbours_Å": "O 1.83, O 2.15, Si 2.52", "guest's_Bader_charge_e": 1.21, "cell's_moment_μB": 3.0, "guest's_Hirshfeld_moment_μB": 2.79, "highest_filled_level": {"over_the_film's_valence_edge_eV": 2.54, "share_on_the_guest": 0.82}, "lowest_empty_level": {"over_the_film's_valence_edge_eV": 4.3, "share_on_the_guest": 0.78}, "film's_strain_energy_eV": 4.54, "atoms_within_3.6_Å_of_the_guest_xyz": "O 1.54 0.52 0.85; O -1.06 1.20 -1.43; Si -1.33 -0.36 2.11; Si -1.42 2.72 -0.73; Si 2.23 0.28 2.28; O -2.23 2.24 0.58; Si -1.88 0.50 -2.70; O -0.01 3.34 -0.25; O -2.93 -0.65 1.89"}, "highest_top": {"distance_from_the_lowest_site_Å": 6.1, "film's_bonds_changed_since_then": {"made": {"Si–O": 1}}, "neighbours_Å": "O 2.11, O 2.18, O 2.23, O 2.31, O 2.77", "guest's_Bader_charge_e": 1.06, "cell's_moment_μB": 3.0, "guest's_Hirshfeld_moment_μB": 3.06, "film's_strain_energy_eV": 2.25, "atoms_within_3.6_Å_of_the_guest_xyz": "O 1.02 -1.66 0.82; O -1.37 0.87 -1.46; O -2.03 -0.59 0.69; O 2.05 0.45 -0.95; Si 0.37 -2.53 -0.46; O 0.92 2.61 -0.08; Si 1.63 1.97 -1.40; O 2.07 0.14 2.17; Si -2.15 -2.24 0.50; O -1.24 -2.81 -0.68; Si -0.72 0.71 -3.00; O 1.18 -2.53 -1.87; Si 2.47 -1.44 1.77; O -2.78 1.87 0.47; Si -2.52 2.06 -1.12; O 0.31 -0.48 -3.40; Si -3.26 0.44 1.09"}, "hops": [{"top_eV": 2.44, "neighbours_at_the_top_Å": "O 1.90, O 2.12", "next_site_eV": 0.1, "neighbours_there_Å": "O 1.88, O 2.27, O 2.33, Si 2.55", "guest_moves_Å": 1.1, "film's_largest_move_Å": 2.2}, {"top_eV": 2.05, "neighbours_at_the_top_Å": "O 1.91, O 2.14, O 2.29, O 2.70", "next_site_eV": 1.31, "neighbours_there_Å": "O 2.06, O 2.07, O 2.11, O 2.17, O 2.36", "guest_moves_Å": 3.8, "film's_largest_move_Å": 0.8, "lesser_sites_passed": 1}, {"top_eV": 2.38, "neighbours_at_the_top_Å": "O 1.97, O 1.99, O 2.08, O 2.15", "next_site_eV": 1.9, "neighbours_there_Å": "O 1.98, O 2.06, O 2.18, O 2.18, O 2.36", "guest_moves_Å": 2.2, "film's_largest_move_Å": 0.8, "lesser_sites_passed": 1}, {"top_eV": 2.82, "neighbours_at_the_top_Å": "O 1.99, O 2.26, O 2.32, O 2.38, O 2.65, O 2.66", "next_site_eV": 1.96, "neighbours_there_Å": "O 2.06, O 2.24, O 2.37, Si 2.43, O 2.53", "guest_moves_Å": 1.8, "film's_largest_move_Å": 1.0, "lesser_sites_passed": 3}, {"top_eV": 3.02, "neighbours_at_the_top_Å": "O 2.11, O 2.18, O 2.23, O 2.31, O 2.77", "next_site_eV": 1.86, "neighbours_there_Å": "O 1.94, O 2.25, O 2.32, Si 2.40, O 2.58", "guest_moves_Å": 1.9, "film's_largest_move_Å": 1.6, "lesser_sites_passed": 2}, {"top_eV": 3.0, "neighbours_at_the_top_Å": "O 2.13, O 2.34, Si 2.36, O 2.36, O 2.58, O 2.68", "next_site_eV": 1.2, "neighbours_there_Å": "O 1.92, O 2.14, O 2.30, Si 2.44", "guest_moves_Å": 2.9, "film's_largest_move_Å": 0.7, "lesser_sites_passed": 1}], "film's_bonds_changed_at_the_end": {"broken": {"Si–O": 1}, "made": {"Si–O": 1}}, "lasting_change_in_the_film_eV": 0.0}}, "cell 2": {"search": "5 paths that a learned potential proposed, 540 pulls (47 of them drawing together atoms of the film that had lost a bond) and 19 bands met 259 sites and 47 converged saddles, in 18,576 force calls, of which the last 7,613 gained little or nothing.", "barrier_eV": {"r²SCAN": 2.84, "r²SCAN+rVV10": 2.8, "PBEsol": 2.58, "HSE06": 3.01, "DD-PBE0": 3.16}, "r²SCAN": {"lowest_site": {"film's_bonds_changed": {"broken": {"Si–O": 1}}, "neighbours_Å": "O 1.84, O 2.16, Si 2.45", "guest's_Bader_charge_e": 1.22, "cell's_moment_μB": 3.0, "guest's_Hirshfeld_moment_μB": 2.79, "highest_filled_level": {"over_the_film's_valence_edge_eV": 2.63, "share_on_the_guest": 0.84}, "lowest_empty_level": {"over_the_film's_valence_edge_eV": 4.67, "share_on_the_guest": 0.73}, "film's_strain_energy_eV": 4.85, "atoms_within_3.6_Å_of_the_guest_xyz": "O -1.26 0.53 1.24; O 1.20 1.56 -0.88; Si -1.16 -0.63 -2.06; O 0.44 -0.94 -2.63; Si -2.50 1.44 0.83; O -2.36 2.10 -0.66; Si 2.30 1.16 -2.10; Si 0.61 3.12 -1.03; O 2.93 -0.27 -1.75; O -0.22 3.52 0.26"}, "highest_top": {"distance_from_the_lowest_site_Å": 2.8, "film's_bonds_changed_since_then": {"broken": {"Si–C": 1}}, "neighbours_Å": "O 1.92, O 2.20, O 2.36, O 2.42, Si 2.53", "guest's_Bader_charge_e": 1.29, "cell's_moment_μB": 3.0, "guest's_Hirshfeld_moment_μB": 2.69, "lowest_empty_level": {"over_the_film's_valence_edge_eV": 3.19, "share_on_the_guest": 0.64}, "film's_strain_energy_eV": 6.95, "atoms_within_3.6_Å_of_the_guest_xyz": "O 0.98 1.61 -0.35; O -0.99 -1.82 -0.73; O -1.41 1.86 0.34; O -1.46 -1.04 1.62; Si 0.29 -1.72 -1.83; Si -0.05 2.80 0.08; Si 1.11 0.70 -2.60; Si -1.90 -2.24 0.58; C 0.16 -0.72 -3.34; O -3.11 -0.37 -1.68"}, "hops": [{"top_eV": 2.84, "neighbours_at_the_top_Å": "O 1.92, O 2.20, O 2.36, O 2.42, Si 2.53", "next_site_eV": 1.94, "neighbours_there_Å": "O 2.15, O 2.18, O 2.21, O 2.38, Si 2.43", "guest_moves_Å": 3.1, "film's_largest_move_Å": 1.8, "lesser_sites_passed": 2}, {"top_eV": 2.72, "neighbours_at_the_top_Å": "O 2.03, O 2.10, O 2.18, C 2.22, O 2.38", "next_site_eV": 1.17, "neighbours_there_Å": "O 2.04, C 2.17, C 2.18, O 2.20, O 2.31", "guest_moves_Å": 3.2, "film's_largest_move_Å": 1.1, "lesser_sites_passed": 1}, {"top_eV": 1.94, "neighbours_at_the_top_Å": "O 1.82, O 2.15, C 2.19, Si 2.40, O 2.62", "next_site_eV": 1.48, "neighbours_there_Å": "O 1.86, O 2.12, O 2.22, C 2.35, Si 2.40", "guest_moves_Å": 1.4, "film's_largest_move_Å": 1.8, "lesser_sites_passed": 1}, {"top_eV": 2.53, "neighbours_at_the_top_Å": "O 2.03, O 2.17, O 2.18, Si 2.31, O 2.52", "next_site_eV": 1.14, "neighbours_there_Å": "O 2.13, O 2.17, O 2.26, C 2.28, Si 2.38", "guest_moves_Å": 0.3, "film's_largest_move_Å": 2.8, "lesser_sites_passed": 1}, {"top_eV": 1.48, "neighbours_at_the_top_Å": "O 2.16, C 2.25, Si 2.40, O 2.68", "next_site_eV": 1.21, "neighbours_there_Å": "C 2.22, O 2.31, O 2.35, Si 2.45", "guest_moves_Å": 1.6, "film's_largest_move_Å": 0.4, "lesser_sites_passed": 1}, {"top_eV": 2.65, "neighbours_at_the_top_Å": "O 2.25, O 2.70", "next_site_eV": 2.57, "neighbours_there_Å": "O 2.24, O 2.25", "guest_moves_Å": 5.9, "film's_largest_move_Å": 0.8, "lesser_sites_passed": 5}], "film's_bonds_changed_at_the_end": {"made": {"Si–O": 1}}, "lasting_change_in_the_film_eV": 0.0}}, "cell 3": {"search": "11 paths that a learned potential proposed, 446 pulls (32 of them drawing together atoms of the film that had lost a bond) and 16 bands met 158 sites and 47 converged saddles, in 14,265 force calls, of which the last 7,714 gained little or nothing.", "barrier_eV": {"r²SCAN": 3.31, "r²SCAN+rVV10": 3.27, "PBEsol": 3.0, "HSE06": 3.59, "DD-PBE0": 3.71}, "r²SCAN": {"lowest_site": {"film's_bonds_changed": {"broken": {"Si–C": 2}}, "neighbours_Å": "O 2.13, C 2.18, O 2.21, C 2.22", "guest's_Bader_charge_e": 1.35, "cell's_moment_μB": 3.0, "guest's_Hirshfeld_moment_μB": 2.71, "highest_filled_level": {"over_the_film's_valence_edge_eV": 2.58, "share_on_the_guest": 0.84}, "lowest_empty_level": {"over_the_film's_valence_edge_eV": 4.11, "share_on_the_guest": 0.77}, "film's_strain_energy_eV": 3.52, "atoms_within_3.6_Å_of_the_guest_xyz": "O 1.63 -0.69 1.19; C 0.25 2.11 0.45; O -0.65 -2.05 0.52; C -2.21 -0.05 -0.16; O -1.14 1.72 -1.96; Si -2.30 -1.73 0.41; Si -2.20 0.45 -1.91; Si -0.20 1.98 2.21; Si -1.02 2.78 -0.67; Si 2.21 -2.16 0.70; O 1.84 -2.44 -0.85; O 0.62 0.80 3.02; Si -2.79 1.24 1.03; O -1.77 1.49 2.31; O -1.56 -0.75 -2.91; Si 1.94 -0.10 2.82; Si 1.88 2.86 0.32"}, "highest_top": {"distance_from_the_lowest_site_Å": 8.1, "film's_bonds_changed_since_then": {"made": {"Si–C": 2}}, "neighbours_Å": "O 2.15, O 2.34, O 2.38, O 2.39", "guest's_Bader_charge_e": 1.1, "cell's_moment_μB": 3.0, "guest's_Hirshfeld_moment_μB": 3.14, "film's_strain_energy_eV": 2.03, "atoms_within_3.6_Å_of_the_guest_xyz": "O -2.12 -0.03 -0.35; O 0.35 -0.15 2.30; O 1.52 -1.70 0.69; O -0.02 1.00 -2.17; Si -1.83 -1.80 -0.44; O 1.87 2.36 0.12; Si 1.20 -1.59 2.30; O -1.35 -2.94 0.64; Si -3.03 0.70 -1.53; Si 0.57 0.09 -3.42; O 1.98 -0.46 -2.83; O -1.56 -2.44 -1.95; Si -0.82 2.43 -2.39"}, "hops": [{"top_eV": 3.23, "neighbours_at_the_top_Å": "O 1.99, O 2.17, Si 2.91", "next_site_eV": 1.85, "neighbours_there_Å": "O 1.88, O 2.25, Si 2.48", "guest_moves_Å": 2.9, "film's_largest_move_Å": 3.0, "lesser_sites_passed": 5}, {"top_eV": 3.22, "neighbours_at_the_top_Å": "O 2.15, O 2.17, Si 2.51", "next_site_eV": 1.62, "neighbours_there_Å": "O 1.83, O 2.18, Si 2.34", "guest_moves_Å": 3.8, "film's_largest_move_Å": 0.9, "lesser_sites_passed": 2}, {"top_eV": 3.31, "neighbours_at_the_top_Å": "O 2.15, O 2.34, O 2.38, O 2.39", "next_site_eV": 1.63, "neighbours_there_Å": "O 1.88, O 2.19, Si 2.45, O 2.71", "guest_moves_Å": 4.7, "film's_largest_move_Å": 1.5, "lesser_sites_passed": 9}, {"top_eV": 3.21, "neighbours_at_the_top_Å": "O 1.81, O 1.87, Si 2.59, Si 2.67", "next_site_eV": 1.93, "neighbours_there_Å": "O 1.97, O 2.19, Si 2.48, O 2.66, O 2.71", "guest_moves_Å": 2.0, "film's_largest_move_Å": 1.3}, {"top_eV": 3.19, "top_is": "the highest point of a pull or a band, as no saddle converged", "neighbours_at_the_top_Å": "O 2.09, O 2.17, O 2.26, O 2.36, Si 2.49, O 2.57, O 2.77", "next_site_eV": 0.9, "neighbours_there_Å": "O 1.93, O 2.25, O 2.32, Si 2.47, O 2.51", "guest_moves_Å": 5.2, "film's_largest_move_Å": 1.3, "lesser_sites_passed": 8}, {"top_eV": 3.04, "top_is": "the highest point of a pull or a band, as no saddle converged", "neighbours_at_the_top_Å": "O 1.97, O 2.12, O 2.24, O 2.59", "next_site_eV": 2.72, "neighbours_there_Å": "O 1.98, O 2.08, O 2.24, O 2.37", "guest_moves_Å": 2.0, "film's_largest_move_Å": 0.3}], "film's_bonds_changed_at_the_end": {"broken": {"Si–O": 1}, "made": {"Si–C": 2}}, "lasting_change_in_the_film_eV": -2.81}}}, "doubts": ["Some of these results are doubtful; see the notes after them."], "notes_on_the_results": {"doubts": ["At the highest top in cell 1, in r²SCAN, r²SCAN+rVV10, PBEsol, HSE06 and DD-PBE0, an electron lies in the film, away from the guest.", "In cell 2 the single points put the barrier far from the search's own, so an electronic state probably differs.", "At the highest top in cell 3, in r²SCAN, r²SCAN+rVV10, PBEsol, HSE06 and DD-PBE0, an electron lies in the film, away from the guest."]}, "run_times": ["further relaxations at one charge, in r²SCAN at the searches' cutoff, in our DFT code, 3 runs (117 atoms): 157 to 176 s each on one H100.", "a stretch of the search for hops, in r²SCAN at the searches' cutoff, in our DFT code, 8 runs (117 atoms): 689 to 4,218 s each on one H100.", "searches for saddles and their ends with a learned potential, and not DFT, 6 runs (117 atoms): 447 to 613 s each on one shared H100.", "saddles from proposed paths, in r²SCAN at the searches' cutoff, in our DFT code, 3 runs (117 atoms): 244 to 893 s each on one H100.", "bands that could complete a lower chain, in r²SCAN at the searches' cutoff, in our DFT code, 4 runs (117 atoms): 25 to 183 s each on one H100.", "single points in r²SCAN, with the search for lower states, in our DFT code, 10 runs (116 to 117 atoms): 189 to 878 s each on 8 vCPUs (AMD EPYC 9755).", "single points in r²SCAN, then r²SCAN+rVV10, then PBEsol, with the search for lower states, in our DFT code, 9 runs (117 atoms): 263 to 588 s each on 8 vCPUs (AMD EPYC 9755).", "single points in HSE06, then DD-PBE0, with the search for lower states, in our DFT code, 9 runs (117 atoms): 33 to 75 s each on one H100.", "relaxations of the film with the guest taken out, in r²SCAN at the searches' cutoff, in our DFT code, 3 runs (116 atoms): 256 to 340 s each on 4 vCPUs (AMD EPYC 9755)."]}